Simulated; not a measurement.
{"formula": "Mn(C6H4N5)2·2H2O", "space_group": "P2_1/c", "property": "a calculation that gave no result", "of": {"calculation": "magnetocrystalline anisotropy", "settings": {"functional": "r2SCAN", "self-consistent": false}}, "method": {"name": "magnetocrystalline anisotropy, for the crystal as relaxed in r²SCAN+rVV10", "program": "dft"}, "notes": ["The remaining notes are on the crystal's structure and ground state.", "Without a U, the gap in r²SCAN+rVV10 of a compound with moments on an open d shell can be several times too narrow.", "r²SCAN+rVV10 can choose the wrong magnetic order, or give one to a crystal that really has none."], "caution": "The crystal's structure or ground state is in some doubt; see the notes after the results.", "structure": {"cell": {"a": 7.888, "b": 12.92, "c": 7.299, "beta": 99.93}, "sites": [["Mn", "2a", 0, 0, 0], ["C", "4e", 0.0704, 0.2245, 0.9512], ["C", "4e", 0.2168, 0.1773, 0.8858], ["C", "4e", 0.3377, 0.023, 0.8145], ["C", "4e", 0.3476, 0.2343, 0.8282], ["C", "4e", 0.4709, 0.0741, 0.7507], ["C", "4e", 0.477, 0.1816, 0.7601], ["O", "4e", 0.1489, 0.0112, 0.284], ["N", "4e", 0.0358, 0.1752, 0.4627], ["N", "4e", 0.0534, 0.6674, 0.4928], ["N", "4e", 0.113, 0.6716, 0.9731], ["N", "4e", 0.1665, 0.7346, 0.4457], ["N", "4e", 0.214, 0.0731, 0.882], ["H", "4e", 0.1097, 0.0681, 0.3585], ["H", "4e", 0.1469, 0.5527, 0.858], ["H", "4e", 0.3285, 0.5609, 0.3131], ["H", "4e", 0.3456, 0.1819, 0.3354], ["H", "4e", 0.419, 0.7234, 0.7864], ["H", "4e", 0.4297, 0.5303, 0.8003]], "relaxed_in": "r²SCAN+rVV10", "starting_structure": "a measured one from the Crystallography Open Database"}, "ground_state": {"method": "r²SCAN+rVV10", "program": "dft", "energy_above_hull_meV_per_atom": 231, "magnetic_order": "antiferromagnetic", "kind_of_order_is_decided_in_this_method": false}, "notes_on_the_results": {"notes": ["The anisotropy is not settled, since second variation comes out unstable, and self-consistent runs alone aren't made for an order of so low a symmetry. The finest k-mesh has 20 points, with a smearing of 0.05 eV. An unstable response may be the method's fault, or the calculated collinear order may be no minimum.", "The remaining notes are on the crystal's structure and ground state.", "The magnetic order is undecided, since the lowest states are too close to rank with confidence. The spins lie 7.3 Å or more apart and hardly couple, so they would be paramagnetic at all but the lowest temperatures."]}, "run_times": {"this_calculation": ["r²SCAN single point with force-theorem magnetic anisotropy, stopped by an error, 2 runs (74 atoms, 20 k-points, spin-polarised): 2.4 to 2.9 min each on 16 vCPUs (Intel Xeon).", "r²SCAN single point with force-theorem magnetic anisotropy, stopped by an error (74 atoms, 20 k-points, spin-polarised): 3.2 min on 32 vCPUs (Intel Xeon).", "r²SCAN single point (74 atoms, 20 k-points, spin-polarised): 1.7 min on 16 vCPUs (Intel Xeon).", "pymatgen, Ewald sums of magnetic dipoles: 1 s on 4 vCPUs (Intel Xeon).", "Together these used 3.6 vCPU-hours."]}}